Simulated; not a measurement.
{"formula": "BaMnFeF7", "space_group": "P2_1/c", "property": "dielectric response", "method": {"name": "r²SCAN+U (U = 1.7 eV on Mn and 2.5 eV on Fe) finite displacements for the vibrations and the Born charges, by forces and Berry phases, and HSE06 perturbation theory for the electronic permittivity, at 0 K, in its magnetic order", "program": "dft", "known_error": "In our tests of this method on magnetic insulators in which HSE06 gave a value, most of them with a U, the electronic permittivity was typically 5% from the measured one (12 crystals, whose mean errors reached 10%), and the static one typically 7% (15, many measured at room temperature, whose mean errors reached 21%)."}, "notes": ["Perturbation theory here doesn't take r²SCAN with spin, so the electronic permittivity is HSE06's, on the same structure.", "The indices and the reflectance, at normal incidence, hold well below the gap and above the vibrations, and the polarisability is by Clausius and Mossotti's relation. A single permittivity is a mean over directions, and the single index and the reflectance follow from the mean electronic permittivity. The principal indices are listed lowest first, and the birefringence is their spread.", "Tensors have x along a and y in the plane of a and b, and a Born tensor is that of the atom at its site's listed position, with a row for each direction of the field. An element's sites are numbered in the structure's order.", "The listed frequencies are harmonic, at Γ and transverse, with each degenerate set given once. Stability away from Γ wasn't calculated.", "The remaining notes are on the crystal's structure and ground state.", "In our tests on five chlorides and bromides, the gap in r²SCAN with a U was up to 1.5 eV too narrow. We have tested no fluoride, whose gap may be several eV too narrow.", "r²SCAN+U can choose the wrong magnetic order, or give one to a crystal that really has none."], "values": {"static_permittivity": 10.7, "electronic_permittivity": 2.51, "ionic_permittivity": 8.2, "refractive_index": 1.58, "principal_refractive_indices": [1.571, 1.586, 1.591], "birefringence": 0.021, "reflectance_below_the_gap": 0.051, "electronic_polarisability_Å3_per_formula_unit": 11.0, "static_permittivity_tensor": [[12.1, 0, -0.55], [0, 10.8, 0], [-0.55, 0, 9.21]], "electronic_permittivity_tensor": [[2.47, 0, 0.01], [0, 2.53, 0], [0.01, 0, 2.51]], "born_charges_e": [{"site": "Ba", "mean": 2.7, "tensor": [[2.55, 0, 0.04], [-0.03, 2.82, 0.02], [0.03, -0.12, 2.71]]}, {"site": "Mn", "mean": 2.36, "tensor": [[2.33, 0.07, 0.1], [-0.02, 2.39, 0.01], [0.07, 0.02, 2.37]]}, {"site": "Fe", "mean": 3.36, "tensor": [[3.35, -0.07, 0.02], [-0.04, 3.4, 0.02], [0.08, -0.02, 3.35]]}, {"site": "F1", "mean": -1.22, "tensor": [[-1.44, -0.41, 0.1], [-0.35, -1.17, 0.02], [0.12, 0.04, -1.04]]}, {"site": "F2", "mean": -1.23, "tensor": [[-1.09, -0.28, -0.01], [-0.36, -1.66, -0.16], [-0.08, -0.27, -0.94]]}, {"site": "F3", "mean": -1.21, "tensor": [[-1.08, -0.1, -0.27], [-0.09, -1.56, 0.11], [-0.23, 0.09, -0.98]]}, {"site": "F4", "mean": -1.23, "tensor": [[-1.12, -0.01, 0.04], [-0.05, -0.99, -0.06], [0.05, -0.11, -1.58]]}, {"site": "F5", "mean": -1.13, "tensor": [[-0.84, -0.12, 0.17], [-0.12, -0.82, 0.03], [0.1, -0.05, -1.73]]}, {"site": "F6", "mean": -1.22, "tensor": [[-1.42, 0.4, 0.11], [0.41, -1.03, 0.13], [0.17, 0.11, -1.22]]}, {"site": "F7", "mean": -1.18, "tensor": [[-1.23, -0.46, -0.3], [-0.33, -1.37, 0.02], [-0.3, 0.02, -0.94]]}], "infrared_active_frequencies_cm-1": [28, 67, 69, 77, 78, 83, 85, 100, 102, 107, 112, 113, 124, 129, 141, 145, 146, 157, 163, 170, 177, 178, 191, 207, 209, 217, 218, 234, 235, 239, 243, 255, 262, 274, 275, 290, 293, 297, 315, 325, 331, 343, 351, 366, 376, 380, 393, 401, 433, 454, 456, 474, 474, 500, 522, 526, 541], "permittivity_that_each_adds": [0.07, 1.0, 0.16, 0.42, 0.82, 0.92, 0.3, 0.1, 0.1, 0.67, 0.17, 0.01, 0.38, 0.08, 0.25, 0.01, 0.04, 0.01, 0.09, 0.11, 0.03, 0.05, 0.03, 0.03, 0.16, 0.02, 0.02, 0.07, 0.14, 0.17, 0.05, 0.0, 0.04, 0.0, 0.28, 0.0, 0.13, 0.01, 0.14, 0.05, 0.14, 0.0, 0.03, 0.1, 0.05, 0.02, 0.01, 0.08, 0.0, 0.2, 0.14, 0.2, 0.04, 0.02, 0.01, 0.0, 0.01], "other_optical_frequencies_cm-1": [51, 54, 58, 66, 80, 80, 86, 88, 89, 93, 102, 111, 112, 121, 125, 128, 130, 139, 140, 155, 159, 170, 171, 183, 184, 187, 209, 211, 223, 233, 234, 239, 244, 251, 257, 262, 281, 283, 288, 303, 304, 314, 327, 329, 339, 348, 371, 387, 393, 396, 398, 420, 452, 457, 482, 487, 506, 523, 525, 528], "highest_polar_longitudinal_frequency_cm-1": 563}, "structure": {"cell": {"a": 5.513, "b": 10.99, "c": 9.16, "beta": 94.55}, "sites": [["Ba", "4e", 0.2277, 0.1678, 0.0411], ["Mn", "4e", 0.188, 0.5642, 0.1197], ["Fe", "4e", 0.3058, 0.6214, 0.7349], ["F", "4e", 0.013, 0.5185, 0.7176], ["F", "4e", 0.0988, 0.735, 0.2129], ["F", "4e", 0.1423, 0.1, 0.5076], ["F", "4e", 0.2871, 0.5961, 0.5235], ["F", "4e", 0.3433, 0.6471, 0.9429], ["F", "4e", 0.4056, 0.2151, 0.7841], ["F", "4e", 0.4922, 0.0296, 0.2531]], "relaxed_in": "r²SCAN+U (U = 1.7 eV on Mn and 2.5 eV on Fe)", "starting_structure": "a measured one from the Crystallography Open Database"}, "ground_state": {"method": "r²SCAN+U", "program": "dft", "energy_above_hull_meV_per_atom": 0, "magnetic_order": "ferrimagnetic"}, "notes_on_the_results": {"notes": ["Of the 8.20 that the ions add to the mean permittivity, 1.00 comes from the vibration at 67 cm⁻¹ (kinetic energy 60% Ba, 24% F and 13% Mn), 0.92 from that at 83 cm⁻¹ (52% Ba, 27% F and 15% Mn) and 0.82 from that at 78 cm⁻¹ (64% Ba and 25% F). The polar vibrations' mean frequency, weighted by what each adds and taken over inverse squares, is 100 cm⁻¹. That leaves out those under 67 cm⁻¹, which together add only 0.07.", "The lowest optical vibration's kinetic energy is 40% Ba, 35% F, 13% Mn and 12% Fe, and the highest one's 72% F and 27% Fe.", "The structure's symmetry forbids piezoelectricity.", "For comparison, the crystal was relaxed again and calculated wholly in PBEsol, with a U of 3.5 eV on Fe and 3.9 eV on Mn. Its volume there is 0.2% smaller. Its gap on the k-mesh is then 1.83 eV. That gives a mean electronic permittivity of 2.86 and a static one of 13.1, with the lowest vibration at 22 cm⁻¹. That relaxation, and any run in PBEsol with phonons or Berry phases, count in this record's times, but not in its values."]}, "run_times": {"this_property": ["r²SCAN+U finite-difference Γ-point phonons with their ground state (40 atoms, 36 k-points, spin-polarised): 26 min on 16 vCPUs (AMD EPYC).", "r²SCAN+U single point with Berry-phase polarisation, 61 runs (40 atoms, 72 k-points, spin-polarised): 40 s to 2.1 min each on 16 vCPUs, summing to 94 min.", "HSE06 single point (40 atoms, 8 k-points, spin-polarised): 63 s on 16 vCPUs (AMD EPYC).", "HSE06 DFPT permittivity and Born charges with their ground state (40 atoms, 8 k-points, further k-points of its own for the field's response, spin-polarised): 13 min on 32 vCPUs (AMD EPYC).", "PBEsol+U single point, 2 runs (40 atoms, spin-polarised): 15 s (20 k-points) and 45 s (72 k-points) on 16 vCPUs (AMD EPYC).", "PBEsol+U relaxation (40 atoms, 20 k-points, spin-polarised, 5 steps): 22 s on 16 vCPUs (AMD EPYC).", "PBEsol+U single point with band energies, 2 runs (40 atoms, 72 k-points, spin-polarised): 78 s (bands at 45 k-points) and 1.8 min (bands at 76 k-points) on 16 vCPUs (AMD EPYC).", "PBEsol+U DFPT Γ-point phonons, permittivity and Born charges with their ground state (40 atoms, 36 k-points, further k-points of its own for the field's response, spin-polarised): 9.9 min on 16 vCPUs (AMD EPYC).", "Together these used 43 vCPU-hours."]}}